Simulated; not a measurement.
{"formula": "Ru", "space_group": "R-3m", "property": "electric field gradients and quadrupole couplings", "method": {"name": "r²SCAN", "program": "dft", "known_error": "In our tests on 74 crystals, 83 quadrupole couplings of various elements lay typically 10% from the measured ones, and within 25% four times in five, though small ones can be far off."}, "caution": "Some of these results are doubtful; see the notes after them.", "structure": {"cell": {"a": 2.7, "c": 19.29}, "sites": [["Ru", "3a", 0, 0, 0], ["Ru", "6c", 0, 0, 0.2206]], "relaxed_in": "r²SCAN", "starting_structure": "a calculated one from the Open Quantum Materials Database"}, "values": {"sites": null}, "ground_state": {"method": "r²SCAN", "program": "dft", "energy_above_hull_meV_per_atom": 42, "magnetic_order": "none"}, "notes_on_the_results": {"notes": ["The gradients are for atoms at rest. Vzz is the tensor's principal value of largest size, in 10²¹ V/m², and η its asymmetry. C_Q is the size of eQVzz/h, for ¹⁰¹Ru, which has spin 5/2 and Q = +460 mb (Stone, IAEA, INDC(NDS)-0833, 2021). A site's number counts its element's sites in the structure's order. None is given as a value, since a gradient at Ru didn't settle.", "The gradient at Ru1 didn't settle, since its Vzz of about −0.07 changes by 0.07 on a coarser mesh of k-points.", "At Ru2, Vzz = −0.66 along c and η = 0, so ¹⁰¹Ru has C_Q = 7.38 MHz and its highest NQR line at 2.21 MHz. A coarser mesh of k-points changes it by 6%.", "By Löwdin's projections, Ru2's d orbitals hold 7.17 electrons, and dxy + dx²−y² − (dxz + dyz)/2 − dz² is +0.03, with z along the axis of Vzz. These counts move charge from anions to cations, so they compare only between sites with like neighbours, and to about 0.03 electron. A positive imbalance makes Vzz more positive, but uneven p orbitals, which aren't counted, often outweigh it.", "The remaining notes are on the crystal's structure and ground state.", "Another structure of this formula, a measured one (COD 9017842) in space group P6_3/mmc, lies 41 meV per atom below the crystal."]}, "run_times": {"this_property": ["r²SCAN single point with electric field gradients (3 atoms, 31,104 k-points): 13 s on 16 vCPUs (AMD EPYC).", "r²SCAN single point with electric field gradients (3 atoms, 10,800 k-points): 30 s on 4 vCPUs (AMD EPYC).", "r²SCAN single point (3 atoms, 6,272 k-points): 32 s on 4 vCPUs (AMD EPYC).", "Together these used 7.6 vCPU-minutes."]}}